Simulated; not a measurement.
{"formula": "Sn2MoO6", "space_group": "P321", "property": "dielectric response", "method": {"name": "r²SCAN+U (U = 2.7 eV on Mo) finite displacements for the vibrations and the Born charges, by forces and Berry phases, and PBEsol+U (U = 4.38 eV on Mo) perturbation theory for the electronic permittivity, at 0 K, in its magnetic order", "program": "dft", "known_error": "In our tests on magnetic insulators, nearly all with a U, PBEsol's electronic permittivity on its own structures was typically 17% above the measured one (17 crystals, whose mean errors ran from 5 to 40%), and in CrN, where it stood in as it does here, both permittivities were about 35% above those of one measured film, but no tested crystal had a moment on a 4d or 5d metal."}, "notes": ["The indices and the reflectance, at normal incidence, hold well below the gap and above the vibrations, and the polarisability is by Clausius and Mossotti's relation. A single permittivity is a mean over directions, and the single index and the reflectance follow from the mean electronic permittivity. The principal indices are listed lowest first, and the birefringence is their spread.", "Tensors have x along a and y in the plane of a and b, and a Born tensor is that of the atom at its site's listed position, with a row for each direction of the field. An element's sites are numbered in the structure's order.", "The listed frequencies are harmonic, at Γ and transverse, with each degenerate set given once, and a negative one is imaginary. Stability away from Γ wasn't calculated.", "The values leave out spin–orbit coupling.", "The remaining notes are on the crystal's structure and ground state.", "The gap in r²SCAN+U may be too narrow, but a U on Mo or W can also open a gap in a crystal that is really a metal.", "r²SCAN+U can choose the wrong magnetic order, or give one to a crystal that really has none."], "caution": "Some of these results are doubtful; see the notes after them.", "values": {"static_permittivity": null, "electronic_permittivity": 5.53, "ionic_permittivity": null, "refractive_index": 2.35, "principal_refractive_indices": [2.218, 2.416, 2.416], "birefringence": 0.199, "reflectance_below_the_gap": 0.163, "electronic_polarisability_Å3_per_formula_unit": 15.2, "static_permittivity_tensor": null, "electronic_permittivity_tensor": [[5.84, 0, 0], [0, 5.84, 0], [0, 0, 4.92]], "born_charges_e": [{"site": "Sn1", "mean": 4.64, "tensor": [[4.63, 0, 0], [0, 4.56, 0.11], [0, 0.56, 4.72]]}, {"site": "Sn2", "mean": 4.36, "tensor": [[4.56, 0, 0], [0, 4.57, 0.1], [0, 0.62, 3.94]]}, {"site": "Mo1", "mean": 5.13, "tensor": [[5.63, 0, 0], [0, 5.63, 0], [0, 0, 4.14]]}, {"site": "Mo2", "mean": 5.0, "tensor": [[5.49, -0.04, 0], [0.04, 5.49, 0], [0, 0, 4.01]]}, {"site": "O1", "mean": -2.36, "tensor": [[-1.9, -0.14, -0.73], [0.06, -3.03, -0.77], [-0.57, -0.66, -2.14]]}, {"site": "O2", "mean": -2.33, "tensor": [[-2.71, -0.4, -0.36], [-0.52, -2.17, -0.96], [-0.34, -0.83, -2.12]]}, {"site": "O3", "mean": -2.33, "tensor": [[-1.93, -0.11, 0.72], [-0.02, -2.95, 0.72], [0.65, 0.69, -2.1]]}], "infrared_active_frequencies_cm-1": [-326, 85, 121, 133, 144, 146, 165, 181, 198, 200, 229, 237, 247, 249, 260, 276, 297, 302, 303, 313, 336, 345, 358, 360, 378, 431, 444, 493, 505, 529, 538, 544, 565, 581, 584, 594, 622, 672, 685, 698], "permittivity_that_each_adds": null, "other_optical_frequencies_cm-1": [135, 152, 240, 278, 344, 416, 457, 531, 567, 604, 694, 741], "highest_polar_longitudinal_frequency_cm-1": 724}, "structure": {"cell": {"a": 8.951, "c": 4.589}, "sites": [["Sn", "3e", 0.3575, 0, 0], ["Sn", "3f", 0.6921, 0, 0.5], ["Mo", "1a", 0, 0, 0], ["Mo", "2d", "1/3", "2/3", 0.496], ["O", "6g", 0.0998, 0.2216, 0.2317], ["O", "6g", 0.1127, 0.5729, 0.2588], ["O", "6g", 0.2173, 0.4452, 0.7332]], "relaxed_in": "r²SCAN+U (U = 2.7 eV on Mo)", "starting_structure": "a calculated one from the Alexandria database"}, "ground_state": {"method": "r²SCAN+U", "program": "dft", "energy_above_hull_meV_per_atom": 88, "magnetic_order": "antiferromagnetic"}, "notes_on_the_results": {"notes": ["Perturbation theory here doesn't take r²SCAN with spin, so the electronic permittivity is PBEsol+U's, on the same structure. HSE06 gave no electronic permittivity. In HSE06 this magnet came out with no gap, or almost none. Its states weren't searched in that functional, so that needn't be the lowest. So PBEsol stood in for HSE06, with a U of 4.38 eV on Mo. In our tests PBEsol+U's value was 8 to 34% above HSE06's in seven magnets, and 81% in one with a narrow gap, so it doesn't compare well with another crystal's in HSE06.", "The static permittivity is too unsure to count as a result. A vibration at Γ is imaginary, at 326i cm⁻¹, so in r²SCAN+U the crystal would distort, unless zero-point motion or heat holds it. The ions' response holds only at a minimum. Moving the atoms along the vibration at 326i cm⁻¹ would lower the space group to C2, or further, depending on how its components are combined. From the electrons and the real vibrations alone, the static permittivity would be 15.9 in the plane of a and b and 13.9 along c, with a mean of 15.3. That leaves out a polar vibration that came out imaginary or at zero, so a real crystal's value may be far higher for a field along that vibration's dipole.", "The lowest optical vibration's kinetic energy is 80% O and 11% Mo, and the highest one's 98% O.", "By site, the lowest vibration's kinetic energy is 71% O1 and 11% Mo1.", "With so narrow a gap the electronic permittivity can be far off.", "For comparison, the crystal was relaxed again and calculated wholly in PBEsol, with a U of 4.38 eV on Mo. Its volume there is 0.2% larger. Its gap on the k-mesh is then 0.89 eV. That gives a mean electronic permittivity of 5.59 and no firm static one, with the lowest vibration at 383i cm⁻¹. That relaxation, and any run in PBEsol with phonons or Berry phases, count in this record's times, but not in its values.", "The remaining notes are on the crystal's structure and ground state.", "Another structure of this formula, one from Alexandria in space group P4_2/mnm, lies 71 meV per atom below the crystal."]}, "run_times": {"this_property": ["r²SCAN+U finite-difference Γ-point phonons with their ground state (54 atoms, 3×3×3 k-mesh, spin-polarised): 31 min on 16 vCPUs (AMD EPYC).", "r²SCAN+U single point with Berry-phase polarisation, 28 runs (54 atoms, 4×4×4 k-mesh, spin-polarised): 27 s to 4.6 min each on 16 vCPUs, summing to 80 min.", "HSE06 single point (54 atoms, 9 k-points, spin-polarised): 14 min on 16 vCPUs (Intel Xeon).", "PBEsol+U single point, 2 runs (54 atoms, 18 k-points, spin-polarised): 31 to 34 s each on 4 vCPUs (AMD EPYC).", "PBEsol+U single point, 2 runs (54 atoms, 72 k-points, spin-polarised): 15 to 21 s each on 16 vCPUs (AMD EPYC).", "PBEsol+U search for the lowest filling of the orbitals (54 atoms, 9 k-points, spin-polarised, light settings): 1.7 min on 16 vCPUs (AMD EPYC).", "PBEsol+U single point with band energies, 4 runs (54 atoms, 72 k-points, spin-polarised): from 41 s (bands at 24 k-points) to 70 s (bands at 39 k-points) on 16 vCPUs (AMD EPYC), summing to 3.5 min.", "PBEsol+U DFPT permittivity and Born charges with their ground state (54 atoms, 48 k-points, 128-point k-mesh for the field's response in a reduced basis, spin-polarised): 29 min on 32 vCPUs (Intel Xeon).", "PBEsol+U relaxation (54 atoms, 48 k-points, spin-polarised, 5 steps): 24 s on 16 vCPUs (AMD EPYC).", "PBEsol+U DFPT Γ-point phonons, permittivity and Born charges with their ground state (54 atoms, 48 k-points, 128-point k-mesh for the field's response in a reduced basis, spin-polarised): 4.2 h on 32 vCPUs (AMD EPYC).", "Together these used 184 vCPU-hours."]}}